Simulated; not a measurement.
{"formula": "BaAl4O7", "space_group": "Pmn2_1", "property": "Pockels effect", "method": {"name": "r²SCAN perturbation theory for χ⁽²⁾, the Raman tensors, the Born charges and the vibrations at Γ, in a clamped cell at 0 K and at low optical frequency", "program": "The DFT code, with our own scripts for combining those by Veithen, Gonze and Ghosez's formula", "known_error": "In our tests on ten bulk crystals with gaps over 1.5 eV in r²SCAN, a main entry was typically 16% from the measured one and 0.6 to 1.3 times it, but three or four times off against films of AlN and GaN, and other entries were rougher."}, "notes": ["r is in Voigt's notation, with x, y and z along a, b and c. Symmetry gives the entries that aren't listed, and all change sign in the inverted crystal.", "Each largest value is over all polarisations of the light and directions of the field. The field's sense, which isn't given, is the one that makes r positive, and its parts' signs follow that.", "A field E changes the refractive index n by −n³rE/2.", "The remaining notes are on the crystal's structure and ground state.", "The gap in r²SCAN is typically 20 to 30% too narrow, by our tests."], "caution": "The crystal's structure or ground state is in some doubt; see the notes after the results.", "values": {"largest_r_pm_per_V": 2.57, "largest_n3r_pm_per_V": 12.1, "largest_n3r_over_the_permittivity_along_the_field_pm_per_V": 1.19, "of_the_largest_r": {"light_polarised": "along c", "field": "along c", "electrons_part_pm_per_V": 0.06, "ions_part_pm_per_V": 2.51, "clamped_permittivity_along_the_field": 10.1, "vibrations_that_give_most": [{"frequency_cm-1": 89, "part_pm_per_V": 2.32, "kinetic_energy": "62% on Ba, 23% on O and 16% on Al"}, {"frequency_cm-1": 337, "part_pm_per_V": 0.41, "kinetic_energy": "79% on O and 20% on Al"}]}, "r_pm_per_V": {"r33": 2.57, "r13": 0.76, "r23": 0.38, "r51": 0.32, "r42": -0.32}, "electrons_parts_pm_per_V": {"r33": 0.06, "r13": 0.02, "r23": -0.08, "r51": 0.02, "r42": -0.08}, "ions_parts_pm_per_V": {"r33": 2.51, "r13": 0.74, "r23": 0.45, "r51": 0.31, "r42": -0.24}, "refractive_indices_for_light_polarised": {"along a": 1.664, "along b": 1.672, "along c": 1.674}}, "structure": {"cell": {"a": 12.823, "b": 5.151, "c": 4.902}, "sites": [["Ba", "2a", 0, 0.1774, 0], ["Al", "4b", 0.1188, 0.6794, 0.4802], ["Al", "4b", 0.2495, 0.1781, 0.4708], ["O", "2a", 0, 0.7966, 0.3668], ["O", "4b", 0.1324, 0.735, 0.8288], ["O", "4b", 0.1365, 0.3515, 0.4076], ["O", "4b", 0.2232, 0.8641, 0.3259]], "relaxed_in": "r²SCAN", "starting_structure": "a calculated one from the Alexandria database"}, "ground_state": {"method": "r²SCAN", "program": "dft", "energy_above_hull_meV_per_atom": 38, "magnetic_order": "none"}, "notes_on_the_results": {"notes": ["The electrons' response keeps r²SCAN's own gap, which is about 5.1 eV on its k-mesh, though a mesh can miss the band edges. The cell is clamped, as above its acoustic resonances, so the part that a piezoelectric strain adds is left out.", "The product n³r is largest for about the same light and field as r.", "The ratio of n³r to the clamped permittivity along the field is largest for about the same light and field as r.", "The remaining notes are on the crystal's structure and ground state.", "Another structure of this formula, one built by analogy with a form of SrAl₄O₇, in space group C2/c, lies 21 meV per atom below the crystal."]}, "run_times": {"this_property": ["r²SCAN DFPT Raman tensors and χ⁽²⁾ with their ground state (24 atoms, 24 k-points, 50-point k-mesh for the density and further k-points of its own for the field's response): 51 s on 16 vCPUs (AMD EPYC).", "r²SCAN DFPT Γ-point phonons, permittivity and Born charges with their ground state (24 atoms, 32 k-points, further k-points of its own for the field's response): 64 s on 16 vCPUs (AMD EPYC).", "Together these used 31 vCPU-minutes."]}}